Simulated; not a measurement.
{"formula": "YbB6", "space_group": "Pm-3m", "property": "relaxed structure and ground state", "method": {"name": "LAK", "program": "VASP 6.6.1", "in_general": "The crystal is relaxed with density functional theory in VASP, a plane-wave PAW code, using LAK, a meta-GGA functional, with spin. DFT starts from a learned potential's guess (PET-MAD or PET-OMat) where that lies near the starting structure, and from the starting structure too where the guess goes far. A few collinear magnetic orders are tried wherever a moment survives, and the relaxation keeps the starting symmetry unless such an order lowers it. All this is at 0 K, for perfectly ordered crystals, without zero-point energy, spin–orbit coupling, a Hubbard U or long-range dispersion forces. VASP gives the energies, forces and stresses, and our own optimiser moves the atoms and the cell, with the stress corrected for the finite cutoff."}, "notes": ["Yb's 4f electrons are in the valence. Functionals often place such levels poorly, and we haven't tested LAK on them."], "structure": {"cell": {"a": 4.129}, "sites": [["Yb", "1a", 0, 0, 0], ["B", "6f", 0.2008, 0.5, 0.5]], "relaxed_in": "LAK", "starting_structure": "a calculated one from the Materials Project", "before_relaxation": {"space_group": "Pm-3m", "cell": {"a": 4.128}, "sites": [["Yb", "1a", 0, 0, 0], ["B", "6f", 0.2014, 0.5, 0.5]]}}, "values": {"volume_Å3_per_atom": 10.06, "density_g_per_cm3": 5.61, "formation_energy_eV_per_atom": -0.462, "band_gap_eV": 0.0, "magnetic_order": "none"}, "notes_on_the_results": {"notes": ["Relaxed YbB₆: space group Pm-3m, 7 atoms in the primitive cell, 10.06 Å³ per atom, 5.61 g/cm³", "Neighbours: Yb has 24 B at 3.04 Å. B has 5 B (1 at 1.66 and 4 at 1.75 Å) and 4 Yb at 3.04 Å.", "Formation energy: −0.462 eV per atom, from fcc Yb (space group Fm-3m) and α-rhombohedral B (space group R-3m).", "Magnetism: no moments survive from a start with parallel spins. The first, coarse run had moments, which died in the relaxation.", "Band gap (LAK): none, or under 0.05 eV, as the valence and conduction bands touch or nearly do. The density of states at the Fermi level, averaged over about 0.1 eV, is 0.26 per eV per atom."]}, "run_times": {"this_calculation": ["VASP, LAK single point, 3 runs (7 atoms): from 63 s (432 k-points) to 94 s (5×5×5 k-mesh, spin-polarised, light settings) on 4 vCPUs (AMD EPYC), summing to 3.8 min.", "The learned potential PET-OMat, finite-difference Hessian to precondition DFT's relaxation, 2 runs (7 atoms): 9 to 12 s each on 4 vCPUs (Intel Xeon).", "VASP, LAK relaxation, 2 runs (7 atoms, 7×7×7 k-mesh, spin-polarised): 14 min (8 steps) and 19 min (10 steps) on 4 vCPUs.", "VASP, LAK single point with band energies (7 atoms, 686 k-points, bands at 315 k-points): 4.4 min on 4 vCPUs (AMD EPYC).", "Together these used 2.8 vCPU-hours."]}}